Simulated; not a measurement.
{"formula": "Li2V6O13", "space_group": "C2/m", "property": "optical response and colour of a metal", "method": {"name": "r²SCAN+U (U = 1 eV on V)", "program": "dft", "known_error": "In our tests on 21 metals, its reflectance near 633 nm missed the measured one by 4 percentage points in the median, but by 19 to 28 in copper, TiN and AuAl₂, and in an earlier test by 38 in VN."}, "notes": ["The spectrum is that of independent particles, without local fields or spin–orbit coupling. The free electrons' damping isn't calculated, but taken as 0.1 eV. The transitions between bands are smeared by 0.1 eV, and their lifetimes, which would smooth peaks and dips, are left out.", "A reflectance is a flat surface's at normal incidence, and the colour is that of its mirror reflection in daylight. They and ε are means over polarisations. The film is free-standing and has that mean ε, and the sunlight is AM1.5G. The sphere is far smaller than the wavelength, and a value for a range is a mean over photon energy. The dip is the lowest clear local minimum from 390 to 750 nm, and its place is only rough.", "These are the figures of the magnetic order that is given, and can change much with that order. The plasma energy and colour can be far off if the moments are false.", "The lowest plasmon is taken as the first energy at which ε₁ rises through zero with an ε₂ under 2, or under 5 if that zero is sharp. The strongest peak of energy loss can lie far higher.", "The remaining notes are on the crystal's structure and ground state.", "r²SCAN+U can choose the wrong magnetic order, or give one to a crystal that really has none.", "A U can give moments to a compound with one d electron that really has none, as it does the metal SrVO₃, and VO₂, whose ions really pair."], "caution": "The crystal's structure or ground state is in some doubt; see the notes after the results.", "values": {"unscreened_plasma_energy_of_free_electrons_eV": 0.84, "least_unscreened_plasma_energy_over_polarisations_eV": 0.17, "polarisation_of_plasmon_and_onset": "in the direction in which the crystal conducts best", "lowest_plasmon_eV": 0.58, "interband_onset_eV": null, "width_of_clear_window_above_plasmon_eV": 0.28, "reflectance_percent": {"450 nm": 15, "550 nm": 16, "633 nm": 18, "650 nm": 18}, "permittivity_at_633_nm": {"ε1": 5.5, "ε2": 2.0}, "dip_in_reflectance": {"wavelength_nm": 520, "reflectance_percent": 14}, "interband_ε2": {"0.5 eV": 1.7, "0.75 eV": 2.7, "1 eV": 4.4, "1.25 eV": 4.3, "1.5 eV": 2.5, "2 eV": 2.2, "3 eV": 1.1, "5 eV": 6.1}, "colour_CIELAB": {"L*": 48, "a*": 5, "b*": 3, "C*": 6}, "sunlight_absorbed_by_an_opaque_piece_percent": 81, "daylight_through_a_10_nm_film_percent": 76, "width_of_hyperbolic_range_eV": 0.22, "absorption_of_a_small_sphere_in_water_um2_per_um3": {"400 to 700 nm": 6.2, "700 to 1350 nm": 5.4}, "mean_interband_ε2_from_800_to_2500_nm": 3.3}, "structure": {"cell": {"a": 11.85, "b": 3.642, "c": 10.996, "beta": 100.36}, "sites": [["Li", "4i", 0.4048, 0, 0.857], ["V", "4i", 0.0921, 0, 0.6063], ["V", "4i", 0.1445, 0, 0.9514], ["V", "4i", 0.2047, 0, 0.3609], ["O", "2a", 0, 0, 0], ["O", "4i", 0.0689, 0, 0.4285], ["O", "4i", 0.1115, 0, 0.8005], ["O", "4i", 0.1541, 0, 0.2114], ["O", "4i", 0.261, 0, 0.5963], ["O", "4i", 0.3186, 0, 0.9929], ["O", "4i", 0.3751, 0, 0.3739]], "relaxed_in": "r²SCAN+U (U = 1 eV on V)", "starting_structure": "a measured one from the Crystallography Open Database"}, "ground_state": {"method": "r²SCAN+U", "program": "dft", "energy_above_hull_meV_per_atom": 53, "magnetic_order": "ferromagnetic", "kind_of_order_is_decided_in_this_method": false}, "notes_on_the_results": {"notes": ["The free electrons' plasma energy is 0.84 eV (1.3 along b, 0.6 along a and 0.2 perpendicular to the ab plane). The plasmon is given for light polarised in the direction in which the crystal conducts best. With the transitions between bands, the lowest plasmon lies at 0.58 eV, where that polarisation's ε₁ rises through zero and ε₂, with the free electrons' part, is 1.4.", "Up to 8 eV, the mean ε₂ of the transitions between bands has local peaks of 4.9 at 1.1 eV, 2.9 at 2.2 eV, 6.2 at 5.0 eV and 6.1 at 5.9 eV. For light polarised in the direction in which the crystal conducts best, the ε₂ of the transitions between bands is already over 1 at 0.3 eV, the lowest energy that is looked at, so no onset is given. But it falls under 1 higher up. Counting only energies below 5 eV, it stays there longest from 0.35 eV, and that stretch ends at 0.87 eV. It stays under 1 from the plasmon up to 0.87 eV, which is a clear window of 0.28 eV.", "At 633 nm, by axis, ε is 3.0 + 2.2i along a, 5.1 + 2.1i along b and 8.3 + 1.7i perpendicular to the ab plane. Depending on the polarisation, the reflectance runs from 13 to 24%, a contrast of 11 points.", "Between 0.5 and 5 eV, a small sphere of it in water absorbs with its most prominent peak at 2.24 eV, where its cross-section for each volume is 9.2 μm² per μm³ and ε is 4.2 + 3.9i for the polarisation that absorbs most. By 5 eV that cross-section has risen further, to 30. The sphere's plasmon needs ε₁ near −3.5 and a small ε₂.", "From 0.3 eV, the lowest energy that is looked at, to 0.52 eV the crystal is hyperbolic: ε₁ is negative for one polarisation and positive for another, and in both larger in size than ε₂. The loss matters least at 0.33 eV, where ε is −15 + 5.5i along b and 7.8 + 1.5i at 22° from c. Its upper end is set by the negative ε₁, and just beyond it ε is −1.5 + 1.6i along b.", "The remaining notes are on the crystal's structure and ground state.", "The magnetic order is undecided, since the lowest states are too close to rank with confidence.", "The crystal comes out as a metal with its U, which suits insulators: a U favours moments, and an order of charges or orbitals that would open a gap can be missed."]}, "run_times": {"this_property": ["r²SCAN+U single point with independent-particle optics (21 atoms, 450 k-points, 107 empty bands, spin-polarised): 6.3 h on 16 vCPUs (AMD EPYC)."]}}